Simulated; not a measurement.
{"formula": "LaCrAsO", "space_group": "P4/nmm", "property": "surface energy and work function", "of": {"face": "(0 0 1)", "terminations": ["As, with 2 Cr at 1.50 Å beneath it as cut", "La, with 2 O at 1.22 Å beneath it as cut"]}, "method": {"name": "r²SCAN on a slab", "program": "dft", "known_error": "In our r²SCAN tests on four faces of Fe and Ni, work functions were 0.25 to 1.0 eV too low, and Fe's mean surface energy matched measurement; other magnets' are untested."}, "notes": ["The slab was started in the crystal's magnetic order, and no other was tried at the face.", "The surface stress is rough: in our test on one face of a metal, it went from 0.8 to 1.9 N/m with the mesh and the thickness.", "The moments are sizes, for each element's outermost atoms, however deep those lie. Each is within a sphere whose radius is about 0.4 of its atom's shortest bond, so a change in that bond at the face changes the value by that alone.", "The cut breaks 24.1 La–As (3.41 Å) bonds per nm², for the two new faces together.", "The slab's two sides differ, so its energy and stress are their means, and any pair of numbers is in the order of the terminations.", "The slab is bare and stoichiometric. A learned potential (PET-OMat) chose its cut and starting positions, from which r²SCAN relaxed it, with its middle held. A reconstruction may have been missed, and no other thickness was tried.", "The remaining notes are on the crystal's structure and ground state.", "r²SCAN can give a metal moments that are too large, or that the real one lacks, and can choose the wrong order."], "caution": "Some of these results are doubtful; see the notes after them.", "values": {"mean_surface_energy_J_per_m2": 1.24, "work_function_eV": [5.14, 3.15], "mean_tensile_surface_stress_averaged_over_directions_N_per_m": -1.8, "outer_atoms_move_out_from_slab_middle_A": [{"As": -0.25}, {"La": -0.28}], "moment_within_spheres_of_topmost_atoms_μB": [{"Cr": 2.81}, {"Cr": 3.14}], "their_moment_within_spheres_in_the_crystal_μB": [{"Cr": 3.09}, {"Cr": 3.09}]}, "structure": {"origin_choice": 2, "cell": {"a": 4.076, "c": 9.102}, "sites": [["La", "2c", 0.25, 0.25, 0.3657], ["Cr", "2a", 0.75, 0.25, 0], ["As", "2c", 0.25, 0.25, 0.8349], ["O", "2b", 0.75, 0.25, 0.5]], "relaxed_in": "r²SCAN", "starting_structure": "a measured one from the Crystallography Open Database", "slab": {"atoms": 16, "thickness_A": 18.2, "surface_cell": {"a": 4.08, "b": 4.08, "gamma": 90.0}}}, "ground_state": {"method": "r²SCAN", "program": "dft", "energy_above_hull_meV_per_atom": 0, "magnetic_order": "antiferromagnetic"}, "notes_on_the_results": {"notes": ["The final run, on a finer mesh than the relaxation's, leaves forces of up to 0.14 eV/Å, so the moves are rough."]}, "run_times": {"this_property": ["The learned potential PET-OMat, first guess at the structure, which DFT may not use (16 atoms): 9 s on 4 vCPUs (AMD EPYC).", "The learned potential PET-OMat, screening and relaxations of candidate slabs, 3 runs (at most 96 atoms): from 51 s (1 face) to 2.9 min (13 faces) on 16 vCPUs, summing to 4.7 min.", "r²SCAN relaxation in a fixed cell, 3 runs (spin-polarised, cell with vacuum): from 68 s (16 atoms, 81 k-points, 6 steps) to 2.9 min (64 atoms, 14 k-points, 6 steps) on 16 vCPUs (AMD EPYC), summing to 6.3 min.", "r²SCAN single point, 6 runs (spin-polarised): from 24 s (16 atoms, 784 k-points) to 2.3 min (16 atoms, 196 k-points, cell with vacuum) on 16 vCPUs (AMD EPYC), summing to 7.4 min.", "Together these used 4.9 vCPU-hours.", "These runs were for 3 cuts of its faces together."]}}